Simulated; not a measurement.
{"title": "Selective deposition: binding and first reactions of HfCl₄ [hafnium tetrachloride] on Mo(110), with half a layer of O in threefold hollows (2×1)", "notation": "A star marks what is bound to the surface.", "series": [{"series": "Selective deposition: HfCl₄ [hafnium tetrachloride] on each surface", "what_changes": "the surface"}, {"series": "Selective deposition: each precursor on Mo(110), with half a layer of O in threefold hollows (2×1)", "what_changes": "the precursor"}], "method": {"slab": "The slab was cut from the bulk crystal, with 4 atomic layers. The lowest 2 are held at the bulk's places. For this record DFT relaxed all but the 32 held atoms of the slab's 72 (Mo₆₄O₈), in a periodic cell of 10.89 by 10.89 Å at 109° (1.12 nm²) that is 27.5 Å high.", "dft": "Plane-wave PAW DFT, with a cutoff of 540 eV (around which the plane waves fade out), a 3×3 mesh of k-points centred on Γ, Gaussian smearing of 0.2 eV and a dipole correction. Each gas is one molecule in a box, at the same cutoff. Structures were converged on r²SCAN+rVV10's own forces, to 0.03 eV/Å unless a doubt says otherwise, by our optimiser, in which a learned potential only chooses the next point. Each energy is then a single point with a search for lower electronic states, magnetic ones included. The values in optB88-vdW, rev-vdW-DF2 and RPBE are such single points on r²SCAN+rVV10's structures, and not those methods' own minima or saddles. RPBE has no dispersion term, so can put a state that dispersion binds, as it does a large adsorbed molecule, far too high.", "search_for_poses": "Poses of the whole molecule were proposed by the learned potential PET-MAD-S 1.6.0 and another learned potential, from 208 starts and by brief heating. DFT relaxed 6 of the lowest. The bound state is the lowest that stayed whole, of those and of the reactions' own starts, and a lower one may exist.", "search_for_reactions": "The sorts of reaction were chosen by rule, from the molecule's groups and the face's sites. Each was searched with the potential PET-MAD (PET-MAD-S 1.6, learned from r²SCAN without spin), with D3(BJ) added, from many docked starts at a few sites of each kind and from the lowest poses, by climbing from half-made bonds and by driving them. DFT followed the likeliest paths of the likeliest sorts, going by their tops and by how firmly their products are held. A product is its own path's, and a lower one may lie at another site. No barrier was searched for between the gas, the bound state and a path's own start. A lower path, or another reaction altogether, may exist.", "states": "All of these are r²SCAN+rVV10's, unless a key names another method. An atom's number is its place in the cell, and a bonded neighbour is any atom within about 1.3 times the sum of the covalent radii, which at a saddle can be a mere contact. Energies count from the surface before the step, with any arriving gas far away. An imaginary wavenumber is from DFT's curvature along a direction that the optimiser's model gave, so its size is a lower limit. Where a molecule has no bound empty level, its LUMO is a state of its box. The dipole is the whole cell's, and is positive where its positive end is on top. Positions are those of the molecule and the atoms that hold it, with the vacuum along +z."}, "known_errors": ["This method's transition states missed our check against measurements: r²SCAN+rVV10 put 18 of 19, mostly of small molecules on silicon and metals, lower against the gas than experiments do, and was off by 0.38 eV on average (76% of their mean size, or 3.7 decades in a rate at 250 °C), and rev-vdW-DF2 by 0.30 eV (59%). A second check judged r²SCAN+rVV10's mean errors by pass marks that we fixed beforehand. Its measurements are mostly of small molecules, and its desorptions mostly of weakly bound ones, near 200 K. The 55 free-energy barriers to desorption from metals were 22% off, mostly too high, which passes, but is no better than guessing one value for all (rev-vdW-DF2 was 30% off, mostly too low, and misses). Without Au and Ag r²SCAN+rVV10's error is 32%, which would miss. The 31 on bare oxides and graphite were 18% off, which passes (rev-vdW-DF2 was 29% off, and misses). The 20 prefactors of desorption were 1.5 decades off, mostly too high, which only just passes, but is no better than guessing one value for all. The 16 free-energy barriers to a first reaction on metals were 26% off, mostly too low, which misses (rev-vdW-DF2 was 26% off, mostly too low, and misses). The 14 free-energy barriers to a layer's decomposition on metals were 51% off, mostly too high, which misses, and is no better than guessing one value for all (rev-vdW-DF2 was 50% off, and misses). The worst was four times too high, in a perfect layer that left its fragments no free site, and 3 more layers gave no value. The 10 chances that a precursor reacts at a collision were 4.2 decades off, too high in 8, which misses, and is no better than guessing one value for all (rev-vdW-DF2 was 4.0 decades off, too high in 8, and misses). About half of those references are our estimates from the dose that saturates a face, whereas the calculation is for its best site. The 12 chances that H₂ or CH₄ reacts at a collision with a metal were 1.6 decades off, too high in 12, which passes (rev-vdW-DF2 was 1.0 decades off, too high in 10, and passes). The 43 full layers' densities were 27% off, which misses. On metals the outcome was right for 42 of 43 molecules that react on heating, and 18 of 27 that leave whole, which misses. Another 5 of its slowest cases hadn't ended. No rate was checked for a precursor of Mo, Ru or Hf, on a native oxide, or for any precursor on a layer.", "In r²SCAN+rVV10, 39 bound states moved by 0.02 eV on average (1% of the binding), and by 0.2 eV at most. The tops of 34 fastest reactions moved by 0.11 eV (11% of the barrier): four were lower by 0.1 to 0.5 eV, and three were higher, the worst by 0.8 and 1.2 eV. Once a slower reaction's top fell by 0.5 eV, which made it the fastest. Both searches share their potentials and their rules for sites, so they can miss the same path.", "Outside the rates, energies are electronic ones, extrapolated to no smearing, with no zero-point, thermal or entropy terms and no spin–orbit coupling. They hold for this slab and coverage, and the slab's size wasn't varied for this case.", "The face is one ideal slab, without steps, defects or impurities other than any that its description names, and it carries one such molecule in each cell.", "These are calculated steps on ideal slabs, and no forecast of whether or where a film grows, even where the methods agree. A rule that we built on such steps called 22 of 50 published cases of selective deposition rightly (44%), where always saying “no selectivity” gets 25."], "doubts": ["The pattern of O is borrowed from W(110)."], "binding": {"value": {"quantity": "adsorption energy, which is negative where it binds. With its sign turned it's the barrier to desorption, if none lies in the way of adsorption", "eV": {"r²SCAN+rVV10": -2.45, "optB88-vdW": -2.2, "rev-vdW-DF2": -2.05, "RPBE": -0.36}, "agreement": "The slab's 3 methods with dispersion agree on the sign, and span 0.40 eV, or 16% of r²SCAN+rVV10's value. RPBE, without dispersion, has the same sign as r²SCAN+rVV10."}, "relaxed_poses_above_the_lowest_in_r²SCAN+rVV10_eV": "0.00 (it reacted), 0.00 (it reacted), 0.32 (it reacted), 0.35, 0.37, 0.37. These are the relaxations' own energies, before any search for a lower magnetic state.", "held_by": "2 bonds between its Hf and the face's O, 3 bonds between its Cl and the face's Mo and 2 bonds between its Hf and the face's Mo", "shortest_distances_Å": {"its Hf to the face's O": 2.16, "its Cl to the face's Mo": 2.61, "its Hf to the face's Mo": 3.17}, "its_most_stretched_bond": "Hf–Cl, by 12%", "states": {"the surface alone": {"bonded_neighbours_Å": {"O65": "Mo49 2.02, Mo54 2.04, Mo53 2.05", "O68": "Mo52 2.02, Mo53 2.04, Mo56 2.05"}, "bader_charges_e": {"O65": -1.09, "O68": -1.09}, "work_function_eV": 5.17, "dipole_e_Å": -0.25}, "the free molecule": {"bonded_neighbours_Å": {"Hf73": "Cl77 2.30, Cl74 2.30, Cl76 2.30, Cl75 2.30"}, "bader_charges_e": {"Hf73": 2.39}, "homo_lumo_gap_eV": {"r²SCAN+rVV10": 5.88}}, "the bound molecule": {"bonded_neighbours_Å": {"O65": "Mo53 2.05, Mo54 2.08, Mo49 2.20, Hf73 2.16", "O68": "Mo56 2.11, Mo52 2.12, Mo53 2.14, Hf73 2.19", "Hf73": "O65 2.16, O68 2.19, Cl74 2.33, Cl77 2.33, Cl75 2.48, Cl76 2.57, Mo53 3.17, Mo49 3.54"}, "bader_charges_e": {"O65": -1.23, "O68": -1.24, "Hf73": 2.52, "sum over the atoms from the gas": 0.05}, "work_function_eV": 5.65, "dipole_e_Å": -0.55}}, "vibrations": {"method": "r²SCAN+rVV10, harmonic, with imaginary wavenumbers written as negative", "moving_atoms": "Cl4HfO2", "zero_point_energy_less_the_reactants_eV": 0.02, "wavenumbers_per_cm": [587, 510, 461, 407, 371, 364, 356, 339, 273, 234, 191, 174, 130, 105, 96, 95, 70, 61, 56, 42, 30]}, "positions_Å": "Mo49 3.45 5.17 12.72; Mo52 4.40 2.61 12.62; Mo53 6.38 5.13 12.62; Mo54 5.46 7.69 12.67; Mo56 7.25 2.53 12.70; Mo57 8.95 5.16 12.72; O65 5.07 6.06 13.91; O68 5.83 3.52 13.91; Hf73 5.45 4.81 15.63; Cl74 5.34 6.60 17.11; Cl75 3.01 4.50 15.25; Cl76 7.88 5.41 15.09; Cl77 5.77 2.99 17.04"}, "reactions": [{"sort": "scission of its Hf–Cl bond", "equation": "HfCl₄ → HfCl₃* + Cl*", "reacting_bonds": {"where_the_path's_search_began": "with only the ligand brought to a Mo atom bonded to ten Mo and two O", "bonds_to_break": ["Hf73–Cl74"], "pairs_that_the_search_drew_together": ["Cl74–Mo63"]}, "outcome": "No barrier was found along this path. DFT followed it downhill to the reacted state. It starts 0.43 eV below the reactants apart, with the gas's nearest atom 3.6 Å from one of the surface's.", "values": [{"quantity": "reaction energy with all the products on the surface, from the reactants apart", "eV": {"r²SCAN+rVV10": -2.81, "optB88-vdW": -2.35, "rev-vdW-DF2": -2.34, "RPBE": -0.23}, "agreement": "The slab's 3 methods with dispersion agree on the sign, and span 0.47 eV, or 17% of r²SCAN+rVV10's value. RPBE, without dispersion, has the same sign as r²SCAN+rVV10."}], "states": [{"state": "the path's start", "is": "no minimum, but the point from which DFT's free relaxation began, as the potential's search placed it", "energy_eV": -0.43, "lengths_Å": {"Hf73–Cl74": 2.3, "Cl74–Mo63": 4.37}}, {"state": "the path's end", "is": "a minimum", "energy_eV": -2.81, "lengths_Å": {"Hf73–Cl74": 3.5, "Cl74–Mo63": 2.66}, "bonded_neighbours_Å": {"Mo63": "O71 2.08, O70 2.16, 10 Mo at 2.62 to 3.27, Cl74 2.66, Hf73 3.12", "Hf73": "O70 2.00, O71 2.03, Cl77 2.33, Cl76 2.46, Cl75 2.51, Mo59 3.00, Mo63 3.12, Mo58 3.17", "Cl74": "Mo51 2.48, Mo52 2.65, Mo63 2.66"}, "bader_charges_e": {"Mo63": 0.55, "Hf73": 2.42, "Cl74": -0.57, "sum over the atoms from the gas": -0.02}, "work_function_eV": 5.15, "dipole_e_Å": -0.24, "other_bonds_since_the_reactants": "Mo51–Cl74, Mo52–Cl74, Mo55–Cl75, Mo58–Hf73, Mo58–Cl76, Mo59–Hf73, Mo59–Cl75, Mo63–Hf73 and 2 more formed"}], "positions_Å": {"the path's end": "Mo51 1.76 10.29 12.69; Mo52 0.76 12.93 12.68; Mo55 -6.33 10.22 12.66; Mo58 -2.90 7.73 12.73; Mo59 -3.77 10.34 12.62; Mo63 -0.87 10.29 12.66; Hf73 -2.49 9.62 15.24; Cl74 0.59 11.20 14.68; Cl75 -4.80 10.58 15.09; Cl76 -3.58 7.42 15.26; Cl77 -1.74 10.09 17.39"}}], "rates": {"about": "Rates are by transition-state theory, from each named method's energies on r²SCAN+rVV10's structures, with a value for each temperature. The spread is the range of the methods' logarithms. rev-vdW-DF2 and optB88-vdW are close kin, so their agreement shows little. Gases are ideal, with their translation, rigid rotation, symmetry number and spin. Calculated vibrations are r²SCAN+rVV10's harmonic ones, of the whole molecule and of the surface's light atoms that it engages. A small imaginary one counts as real, and any under 50 cm⁻¹ is raised to that. Every site is taken to cover 0.2 nm², to match the calculated one, to ignore its neighbours and to trap each molecule that strikes it while it's empty. Desorption follows from that by detailed balance. “At once” marks a constant over kT/h, about 10¹³ s⁻¹, where this theory fails and no spread is given. A reaction's rate is how fast an unreacted site is converted for good, if that were its only reaction. A product can fall back until its by-product leaves, or until a further step uses it up, which is assumed to take a second. Only the time that a site spends unreacted is counted, so a rate can exceed that step's. A reaction with no barrier, whose product lies below the bound molecule, is taken straight from the gas, with no wait as that molecule, so its rate is an upper limit. The rate includes the wait for a molecule, so it can't exceed the collisions, and methods that all reach that limit may still differ on the barrier. Tunnelling, other conformers and a weakly bound molecule's free gliding are left out, so the spread isn't the whole error. These are single steps on an ideal face, and not rates of growth.", "celsius": [150, 250, 350, 450], "gas_pressure_Pa": 10, "log10_collisions_with_a_site_per_second": [4.2, 4.1, 4.1, 4.0], "the_whole_molecule": {"vibrations": "calculated", "entropy_of_adsorption_J_per_mol_K_at_250_C_and_1_bar": -170, "desorption": {"log10_prefactor_per_second_at_250_C": 16.8, "arrhenius_activation_energy_eV_at_250_C": {"r²SCAN+rVV10": 2.34, "rev-vdW-DF2": 1.94, "optB88-vdW": 2.09}, "log10_rate_constant_per_second": {"r²SCAN+rVV10": [-11.1, -5.8, -2.2, 0.4], "rev-vdW-DF2": [-6.4, -2.0, 1.0, 3.2], "optB88-vdW": [-8.1, -3.3, -0.1, 2.2], "spread": [4.7, 3.8, 3.2, 2.8]}}, "log10_share_of_sites_taken_if_it_did_not_react": {"r²SCAN+rVV10": [0.0, 0.0, 0.0, 0.0], "rev-vdW-DF2": [0.0, 0.0, 0.0, -0.1], "optB88-vdW": [0.0, 0.0, 0.0, 0.0], "spread": [0.0, 0.0, 0.0, 0.1]}}, "reactions": [{"equation": "HfCl₄ → HfCl₃* + Cl*", "note": "No barrier was found on the path to its product, so its rate is an upper limit.", "vibrations": "calculated", "log10_chance_that_a_colliding_molecule_reacts_before_it_leaves": {"r²SCAN+rVV10": [0.0, 0.0, 0.0, 0.0], "rev-vdW-DF2": [0.0, 0.0, -0.1, -1.8], "optB88-vdW": [0.0, 0.0, -0.1, -1.7], "spread": [0.0, 0.0, 0.1, 1.8]}, "log10_rate_per_site_per_second": {"r²SCAN+rVV10": [4.2, 4.1, 4.1, 4.0], "rev-vdW-DF2": [4.2, 4.1, 4.0, 2.2], "optB88-vdW": [4.2, 4.1, 4.0, 2.3], "spread": [0.0, 0.0, 0.1, 1.8]}}]}, "run_times": ["placing of the adsorbate's starts, by geometry alone: 3 s on 4 vCPUs (AMD EPYC).", "relaxations with a learned potential, and not DFT, 2 runs (77 atoms): 3 to 21 s each on one shared H100.", "anneals by molecular dynamics, and relaxations with a learned potential, and not DFT, 2 runs (77 atoms): 39 to 52 s each on one shared H100.", "search for poses with the learned potential PET-MAD-S 1.6.0 and D3 (77 atoms): 697 s on 16 vCPUs (AMD EPYC).", "r²SCAN+rVV10 relaxation, with the learned potential PET-MAD choosing the steps, 9 runs (72 to 77 atoms): 155 to 704 s each on 16 vCPUs (AMD EPYC, Intel Xeon).", "r²SCAN+rVV10 single point, with a search for lower electronic states, 6 runs (72 to 77 atoms): 620 to 1,944 s each on 16 vCPUs (AMD EPYC, Intel Xeon).", "r²SCAN+rVV10 relaxation of a molecule in the DFT code, with the learned potential PET-MAD choosing the steps (5 atoms): 19 s on 8 vCPUs (AMD EPYC).", "r²SCAN+rVV10 single point of a molecule in the DFT code, with a search for lower electronic states (5 atoms): 35 s on 8 vCPUs (AMD EPYC).", "search for the step's paths with the learned potential PET-MAD and D3(BJ) (77 atoms): 2,425 s on 16 vCPUs (AMD EPYC).", "r²SCAN+rVV10 search for saddles and their ends in the DFT code, with the learned potential PET-MAD choosing the steps (77 atoms): 1,835 s on 32 vCPUs (Intel Xeon).", "rev-vdW-DF2 single point of a molecule in the DFT code, with a search for lower electronic states (5 atoms): 25 s on 8 vCPUs (AMD EPYC).", "optB88-vdW single point of a molecule in the DFT code, with a search for lower electronic states (5 atoms): 25 s on 8 vCPUs (AMD EPYC).", "RPBE single point of a molecule in the DFT code, with a search for lower electronic states (5 atoms): 13 s on 8 vCPUs (AMD EPYC).", "rev-vdW-DF2 single point, with a search for lower electronic states, 3 runs (72 to 77 atoms): 318 to 852 s each on 16 vCPUs (AMD EPYC).", "optB88-vdW single point, with a search for lower electronic states, 3 runs (72 to 77 atoms): 428 to 965 s each on 16 vCPUs (AMD EPYC, Intel Xeon).", "RPBE single point, with a search for lower electronic states, 3 runs (72 to 77 atoms): 279 to 814 s each on 16 vCPUs (AMD EPYC).", "r²SCAN+rVV10 force constants by finite differences in the DFT code, 4 runs (72 to 77 atoms): 596 to 4,692 s each on 16 vCPUs (AMD EPYC, Intel Xeon).", "r²SCAN+rVV10 force constants by finite differences in the DFT code (5 atoms): 127 s on 8 vCPUs (AMD EPYC)."]}